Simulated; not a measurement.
{"material": "Ga0.75Sc0.25N with In on 2.08% of the cation sites, stress-free", "series": ["Wurtzites with 1 In on cation sites, in a cell of 48 formula units, stress-free: the host changes", "Ga0.75Sc0.25N with 1 X on cation sites, in a cell of 48 formula units, stress-free: the element X changes", "Ga0.75Sc0.25N with n In on cation sites, in a cell of 48 formula units, stress-free: the number n changes"], "method": "Plane-wave PAW DFT in our DFT code, with static nuclei, in a neutral periodic cell of 48 formula units, Ga35Sc12InN48. Structures were searched with the learned potential PET-MAD, which also proposed the steps, and relaxed on r²SCAN+rVV10's forces at the k-point (¼, ¼, ¼). Values in r²SCAN, PBEsol and LDA are each relaxed again in that functional, on its own lattice, and HSE06's are single points on the r²SCAN+rVV10 structures. Energies, gaps and charges are taken on four k-points that include Γ, after a search for lower electronic states, which also tries spin in the main method, and in the others if the gap is narrow. A gap is between the last filled and the first empty level there, a defect's included. The smooth cutoff is centred at 570 eV, or 510 eV in HSE06. The cell's size and c/a are free, and it keeps its hexagonal or cubic shape. The cations are in one fixed quasi-random arrangement. Coordinations are Hoppe's effective ones, with their weighted bond lengths. The layered structure is the wurtzite's own cell, relaxed with each column's mean buckling held at zero, so it needn't be a minimum. Rock salt and zinc blende have a quasi-random arrangement of their own. Two cells' levels are lined up by the mean electrostatic potential at their N atoms. There is no vibrational, surface or interface energy.", "known_errors": ["The checks against measurements give mean differences, for r²SCAN+rVV10 unless another method is named. Our marks were set beforehand. A value's is in brackets, and changes between compositions or stresses have to be within 50% of their size, with 80% going the right way.", "The lattice constant a, against AlScN and GaScN films: 0.8% off on 13 values (mark 1%); the changes are 31% off; 9 of 9 go the right way. This met our marks.", "The ratio c/a, against AlScN, AlBN, GaScN and ZnMgO films: 0.9% off on 20 values (mark 1.5%); the changes are 33% off; 12 of 12 go the right way. This met our marks.", "The HSE06 gap, against AlScN, AlBN, AlYN and ZnMgO films: 12% off on 13 values (mark 10%); the changes are 39% off; 7 of 8 go the right way. This missed our marks.", "The dopant's share past which rock salt is lower than wurtzite, against where it first appears in films: 33% off on 4 values (mark 25%). This missed our marks. It's 49% against 35 to 40% in AlScN, 37% against 58% in ZnMgO, and 19% against 30% in AlCrN.", "Other dopants weren't checked, nor the effects of vacancies or strain.", "VASP's r²SCAN+rVV10 differs by 1% on 7 energies (of 339 meV per formula unit on average).", "In undoped crystals, on 33 energies (of 350 meV per formula unit on average), the differences from the RPA are 3% for r²SCAN+rVV10, 5% for r²SCAN, 9% for PBEsol, 6% for LDA and 4% for HSE06.", "A doped cell's stress-free phases are searched twice, the second time harder. So a lower form may remain.", "Another quasi-random arrangement of the dopants changed 36 energies between phases by 5% on average, and 27 meV per formula unit at most."], "energy_over_the_wurtzite_phase_meV_per_formula_unit": {"layered hexagonal (held flat)": {"r²SCAN+rVV10": 267.9, "r²SCAN": 278.6, "PBEsol": 248.3, "LDA": 252.2, "HSE06": 276.4, "methods_agree_on_the_sign": "yes"}, "rock salt": {"r²SCAN+rVV10": 468.5, "r²SCAN": 524.9, "PBEsol": 444.5, "LDA": 441.4, "HSE06": 534.1, "methods_agree_on_the_sign": "yes"}, "zinc blende": {"r²SCAN+rVV10": 53.3, "r²SCAN": 52.9, "PBEsol": 47.8, "LDA": 48.3, "HSE06": 57.7, "methods_agree_on_the_sign": "yes"}}, "lowest_of_these": {"r²SCAN+rVV10": "wurtzite", "r²SCAN": "wurtzite", "PBEsol": "wurtzite", "LDA": "wurtzite", "HSE06": "wurtzite"}, "changes": {"from": "GaN with Sc on 25% of the cation sites, stress-free", "the layered hexagonal (held flat) phase's energy over the wurtzite phase's, in meV per formula unit": {"r²SCAN+rVV10": -0.3, "r²SCAN": -0.2, "PBEsol": 0.0, "LDA": 0.1, "HSE06": 0.3, "methods_agree_on_the_sign": "too close to tell"}, "the rock salt phase's energy over the wurtzite phase's, in meV per formula unit": {"r²SCAN+rVV10": -3.9, "r²SCAN": -3.9, "PBEsol": -2.3, "LDA": -2.2, "HSE06": -2.7, "methods_agree_on_the_sign": "yes"}, "the zinc blende phase's energy over the wurtzite phase's, in meV per formula unit": {"r²SCAN+rVV10": 1.4, "r²SCAN": 1.3, "PBEsol": 1.0, "LDA": 1.2, "HSE06": 1.1, "methods_agree_on_the_sign": "too close to tell"}, "the wurtzite phase's gap, in eV": {"r²SCAN+rVV10": -0.08, "r²SCAN": -0.08, "PBEsol": -0.07, "LDA": -0.08, "HSE06": -0.09, "methods_agree_on_the_sign": "yes"}, "the wurtzite phase's last filled and first empty levels, in eV": {"HSE06": [0.01, -0.08]}}, "phases": {"wurtzite": {"search": "PET-MAD relaxed 51 starts, of which 51 kept this phase, and r²SCAN+rVV10 refined 2.", "r²SCAN+rVV10": {"a_A": 3.273, "c_A": 5.207, "c_over_a": 1.591, "mean_u": 0.3833, "least_and_most_buckling_of_a_column_A": [0.47, 0.66], "volume_per_cation_site_A3": 24.15, "by_element": {"Ga": {"coordination": 4.0, "bond_A": 1.956, "bader_charge_e": 1.65}, "Sc": {"coordination": 4.0, "bond_A": 2.076, "bader_charge_e": 1.89}, "In": {"coordination": 4.0, "bond_A": 2.122, "bader_charge_e": 1.53}, "N": {"coordination": 3.9, "bond_A": 1.982, "bader_charge_e": -1.71}}}, "r²SCAN": {"a_A": 3.279, "c_A": 5.221}, "PBEsol": {"a_A": 3.274, "c_A": 5.211}, "LDA": {"a_A": 3.244, "c_A": 5.163}, "gap_eV": {"r²SCAN+rVV10": 2.75, "r²SCAN": 2.75, "PBEsol": 2.31, "LDA": 2.51, "HSE06": 3.57}}, "layered hexagonal (held flat)": {"r²SCAN+rVV10": {"a_A": 3.422, "c_A": 4.58, "c_over_a": 1.338, "mean_u": 0.5, "least_and_most_buckling_of_a_column_A": [0.0, 0.0], "volume_per_cation_site_A3": 23.23, "by_element": {"Ga": {"coordination": 3.9, "bond_A": 1.985, "bader_charge_e": 1.68}, "Sc": {"coordination": 4.6, "bond_A": 2.119, "bader_charge_e": 1.9}, "In": {"coordination": 4.5, "bond_A": 2.152, "bader_charge_e": 1.62}, "N": {"coordination": 4.0, "bond_A": 2.019, "bader_charge_e": -1.73}}}, "r²SCAN": {"a_A": 3.425, "c_A": 4.608}, "PBEsol": {"a_A": 3.425, "c_A": 4.58}, "LDA": {"a_A": 3.396, "c_A": 4.532}, "gap_eV": {"r²SCAN+rVV10": 1.98, "r²SCAN": 1.96, "PBEsol": 1.54, "LDA": 1.76, "HSE06": 2.75}, "last_filled_and_first_empty_levels'_shifts_from_the_wurtzite_phase_eV": {"HSE06": [0.8, -0.01]}}, "rock salt": {"search": "PET-MAD relaxed 51 starts, of which 51 kept this phase, and r²SCAN+rVV10 refined 2.", "r²SCAN+rVV10": {"a_A": 4.299, "volume_per_cation_site_A3": 19.87, "by_element": {"Ga": {"coordination": 5.9, "bond_A": 2.127, "bader_charge_e": 1.72}, "Sc": {"coordination": 6.0, "bond_A": 2.194, "bader_charge_e": 1.92}, "In": {"coordination": 5.9, "bond_A": 2.22, "bader_charge_e": 1.69}, "N": {"coordination": 5.9, "bond_A": 2.143, "bader_charge_e": -1.77}}}, "r²SCAN": {"a_A": 4.309}, "PBEsol": {"a_A": 4.302}, "LDA": {"a_A": 4.264}, "gap_eV": {"r²SCAN+rVV10": 1.97, "r²SCAN": 1.94, "PBEsol": 1.43, "LDA": 1.5, "HSE06": 2.69}, "last_filled_and_first_empty_levels'_shifts_from_the_wurtzite_phase_eV": {"HSE06": [0.55, -0.33]}}, "zinc blende": {"search": "PET-MAD relaxed 51 starts, of which 51 kept this phase, and r²SCAN+rVV10 refined 2.", "r²SCAN+rVV10": {"a_A": 4.593, "volume_per_cation_site_A3": 24.23, "by_element": {"Ga": {"coordination": 4.0, "bond_A": 1.959, "bader_charge_e": 1.63}, "Sc": {"coordination": 4.0, "bond_A": 2.069, "bader_charge_e": 1.88}, "In": {"coordination": 4.0, "bond_A": 2.122, "bader_charge_e": 1.5}, "N": {"coordination": 3.9, "bond_A": 1.984, "bader_charge_e": -1.69}}}, "r²SCAN": {"a_A": 4.603}, "PBEsol": {"a_A": 4.596}, "LDA": {"a_A": 4.554}, "gap_eV": {"r²SCAN+rVV10": 2.73, "r²SCAN": 2.73, "PBEsol": 2.29, "LDA": 2.5, "HSE06": 3.54}, "last_filled_and_first_empty_levels'_shifts_from_the_wurtzite_phase_eV": {"HSE06": [-0.15, -0.17]}}}, "r²SCAN+rVV10_structure_of_the_wurtzite_phase": {"cell_A": [[9.819, 0.0, 0.0], [0.0, 11.338, 0.0], [0.0, 0.0, 10.414]], "fractional_positions": {"Ga": "0.9988 0.0038 0.0002; 0.1635 0.2505 0.0010; 0.9994 0.1641 0.2509; 0.1641 0.4092 0.2486; 0.9948 0.0009 0.5015; 0.1566 0.2522 0.5011; 0.9957 0.1686 0.7514; 0.1615 0.4153 0.7522; 0.9989 0.4953 0.9959; 0.1604 0.9210 0.2547; 0.9960 0.4967 0.5071; 0.1599 0.7527 0.5094; 0.9924 0.6643 0.7500; 0.1608 0.9209 0.7485; 0.3322 0.1723 0.2593; 0.5026 0.4120 0.2547; 0.5076 0.2495 0.5010; 0.3331 0.4972 0.0050; 0.5013 0.7485 0.9969; 0.5057 0.9204 0.2545; 0.5086 0.7509 0.5037; 0.5030 0.9146 0.7473; 0.8349 0.2482 0.9999; 0.6677 0.1631 0.2557; 0.6724 0.9985 0.5034; 0.8340 0.2492 0.5032; 0.6735 0.1649 0.7486; 0.8357 0.4159 0.7527; 0.6665 0.5019 0.9983; 0.8345 0.7503 0.9969; 0.8345 0.9220 0.2524; 0.6751 0.5015 0.5042; 0.8330 0.7512 0.5054; 0.6742 0.6700 0.7524; 0.8385 0.9168 0.7494", "Sc": "0.1597 0.7516 0.9878; 0.3305 0.0009 0.0071; 0.5023 0.2538 0.0016; 0.3333 0.9965 0.4852; 0.3292 0.1645 0.7399; 0.5047 0.4182 0.7431; 0.3334 0.6722 0.2462; 0.3289 0.4966 0.4888; 0.3343 0.6668 0.7430; 0.6720 0.9961 0.9951; 0.8327 0.4105 0.2469; 0.6665 0.6705 0.2454", "In": "0.0011 0.6673 0.2523", "N": "0.9995 0.0025 0.1896; 0.1651 0.2454 0.1907; 0.9967 0.1645 0.4393; 0.1502 0.4119 0.4354; 0.9979 0.0050 0.6888; 0.1520 0.2545 0.6877; 0.9989 0.1687 0.9402; 0.1668 0.4156 0.9412; 0.0079 0.4915 0.1813; 0.1696 0.7651 0.1848; 0.9982 0.6636 0.4572; 0.1504 0.9121 0.4413; 0.9989 0.4992 0.6948; 0.1536 0.7548 0.6994; 0.9868 0.6568 0.9373; 0.1583 0.9265 0.9347; 0.3331 0.0043 0.2150; 0.5015 0.2466 0.2030; 0.3311 0.1800 0.4494; 0.5144 0.4142 0.4450; 0.3330 0.9876 0.6867; 0.5112 0.2433 0.6887; 0.3269 0.1718 0.9402; 0.5000 0.4262 0.9417; 0.3330 0.4891 0.1986; 0.5000 0.7631 0.1838; 0.3323 0.6786 0.4515; 0.5157 0.9120 0.4411; 0.3229 0.4931 0.6858; 0.5139 0.7518 0.6900; 0.3386 0.6607 0.9466; 0.4976 0.9094 0.9344; 0.6676 0.0020 0.1959; 0.8327 0.2370 0.1876; 0.6705 0.1637 0.4441; 0.8343 0.4145 0.4473; 0.6711 0.9989 0.6932; 0.8339 0.2512 0.6909; 0.6751 0.1691 0.9349; 0.8315 0.4138 0.9428; 0.6585 0.4962 0.1853; 0.8321 0.7639 0.1827; 0.6710 0.6655 0.4457; 0.8343 0.9154 0.4414; 0.6809 0.5076 0.6916; 0.8347 0.7534 0.6921; 0.6688 0.6678 0.9424; 0.8464 0.9117 0.9353"}}, "run_times": ["one phase's search with PET-MAD, and its r²SCAN+rVV10 relaxations in our DFT code, 6 runs (96 atoms): 99 to 334 s each on 8 vCPUs (AMD EPYC, Intel Xeon).", "one route's r²SCAN+rVV10 relaxations and elastic bands in our DFT code, with starts and steps from PET-MAD (96 atoms): 769 s on 8 vCPUs (Intel Xeon).", "r²SCAN+rVV10 single points in our DFT code, with a search for lower electronic states and Bader charges (96 atoms): 776 s on 8 vCPUs (AMD EPYC).", "the phases, bands and saddle relaxed again in r²SCAN, in our DFT code, with steps from PET-MAD (96 atoms): 1,527 s on 8 vCPUs (Intel Xeon).", "r²SCAN single points in our DFT code, with a search for lower electronic states (96 atoms): 394 s on 8 vCPUs (AMD EPYC).", "the phases, bands and saddle relaxed again in PBEsol, in our DFT code, with steps from PET-MAD (96 atoms): 363 s on 8 vCPUs (AMD EPYC).", "PBEsol single points in our DFT code, with a search for lower electronic states (96 atoms): 119 s on 8 vCPUs (Intel Xeon).", "the phases, bands and saddle relaxed again in LDA, in our DFT code, with steps from PET-MAD (96 atoms): 520 s on 8 vCPUs (AMD EPYC).", "LDA single points in our DFT code, with a search for lower electronic states (96 atoms): 110 s on 8 vCPUs (Intel Xeon).", "HSE06 single points in our DFT code, with a search for lower electronic states (96 atoms): 1,558 s on 16 vCPUs (Intel Xeon)."]}